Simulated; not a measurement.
{"pair": "Ti–Kr", "atomic_numbers": [22, 36], "series": ["Short-range repulsion between Ti and another atom", "Short-range repulsion between Kr and another atom"], "about": "The energy of two neutral atoms as they're pushed together, over that of the separate atoms in the same method. It sets how an ion scatters and slows in plasma etching, sputtering and implantation. Each value is that of the lowest electronic state found with the nuclei at rest. A real collision can be too fast to stay in that state, and can eject electrons, and in a solid the neighbours change the last few eV.", "method": "All-electron calculations in PySCF, spin-unrestricted, with scalar relativity (spin-free X2C), Gaussian nuclei, density fitting and no spin–orbit coupling. The basis is Dyall's uncontracted all-electron triple-zeta one, to which we added even-tempered diffuse functions, and d and f functions in its gaps. It has no counterpoise correction. Of the functionals, r²SCAN is the main one, and only ωB97M-V has a term for dispersion.", "search": "At each distance r²SCAN searched the spins and the numbers of filled σ, π, δ and φ orbitals, in the like double-zeta basis, with real orbitals and the symmetry C2v. It moved one electron at a time, tried the neighbouring distances' configurations and orbitals, and tried opposite spins on the two atoms. The other methods ranked up to twelve of its configurations within 2 eV of its lowest, in that basis. Its own lowest few and each of theirs were then run in the triple-zeta basis, where each method gives its lowest. They all start from r²SCAN's orbitals, so they can miss a state that it puts higher or lacks, as where Hartree–Fock would part the two spins further, or slide into another of the same symmetry. No solution's stability was tested, so one may be a saddle point, and too high. For each free atom, up to eight within 2 eV were run in every method. A d-block atom was also run from every high-spin filling of its s and d orbitals, and of their hybrids. Under about 100 eV, Hartree–Fock then made a like search of its own for the pair, and gives the lower of its two results. MP2 and CCSD(T) weren't run on that search's states.", "correlated_methods": "CCSD(T) is unrestricted MP2 in the triple-zeta basis, plus the difference between CCSD(T) and MP2 in the double-zeta one, without its highest empty orbitals. For the pair it's the lowest over the configurations that are lowest in r²SCAN, ωB97M-V or MP2. A run with an amplitude over 0.6 has broken down, and isn't counted, for the pair or for an atom. CCSD(T) also needs the same Hartree–Fock determinant in both bases. So under 100 eV it isn't given where a jump in the difference between their MP2 correlation energies suggests otherwise, as at about 0.2% of points. MP2 and CCSD(T) correlate the outer 30 of the 58 electrons, and are given only at distances where a gap still lies between those and the rest. In MP2 tests of four heavy pairs that freeze shallow shells, that raised the repulsion by up to 4% at 20 to 110 eV, and by up to 16% at a few eV.", "formulas": "ZBL, Kr–C and Molière aren't calculations of this pair. They're the general screened Coulomb formulas that simulators of sputtering and implantation use, with the last two on Firsov's screening length, as in SDTrimSP's manual (Mutzke et al., report IPP 2019-02).", "numerical_checks": "A sample of 89 pairs was searched again, about twice as widely. Atoms with open d shells are the hardest to search, and there is one such atom in 39 of those pairs, and two in 14. Of the sample's 1845 distances, the second search was over 0.05 eV lower at 5 (at worst by 0.08 eV, for Mg–La at 2.2 Å, or 4% of its energy of 2.11 eV), and the first at 4 (at worst by 0.12 eV, for Br–Zr at 2 Å, or 7.1% of its energy of -1.67 eV). At 24 test geometries of 12 pairs, a much finer grid, exact integrals on the same density, and dropping fewer nearly dependent functions each moved r²SCAN's repulsion by at most 0.004 eV, and at most 0.7%.", "lab_check": "This sort of pair hasn't been checked against measurements, which we have only for pairs of noble gases. Pairs of noble gases missed our check against 26 curves of 14 pairs, which were fitted to the scattering of fast beams between 1954 and 1974, and mostly come from one review (Leonas, Sov. Phys. Usp. 15, 266 (1973)). At the middles of those curves, from 0.4 to 78 eV, r²SCAN's closest approach is off by a mean 5.4% (the mark was 5%, the signed mean is +3.7% and the worst 13%), CCSD(T)'s by 5.4% and the ZBL formula's by 9.7%. In its changes between pairs, of a mean 0.61 Å, r²SCAN is off by 21% (the mark was a third), with the right sign in 219 of the 222 over 0.1 Å.", "doubts": ["CCSD(T) puts the free Ti atom's configuration that is lowest in r²SCAN 0.9 eV over another. So the two methods' curves end in unlike atoms, and r²SCAN's last few eV are less sure, as are the formulas' errors against them."], "free_atoms_in_r²SCAN": {"Ti": {"spin": 4, "highest_filled_level_eV": -2.77, "spin_in_other_methods": {"PBE0": 2, "ωB97M-V": 2, "Hartree–Fock": 2, "MP2": 2, "CCSD(T)": 2}}, "Kr": {"spin": 0, "highest_filled_level_eV": -9.65}}, "energies_eV": [{"distance_Å": 0.25, "r²SCAN": 8474.8, "LDA": 8454.5, "PBE0": 8470.7, "ωB97M-V": 8475.6, "Hartree–Fock": 8485.8, "ZBL": 8522.3, "Kr–C": 8502.3, "Molière": 8463.9}, {"distance_Å": 0.3, "r²SCAN": 5550.9, "LDA": 5533.4, "PBE0": 5547.3, "ωB97M-V": 5551.7, "Hartree–Fock": 5560.0, "ZBL": 5546.4, "Kr–C": 5582.6, "Molière": 5740.1}, {"distance_Å": 0.35, "r²SCAN": 3858.7, "LDA": 3843.2, "PBE0": 3855.8, "ωB97M-V": 3859.7, "Hartree–Fock": 3868.3, "ZBL": 3766.2, "Kr–C": 3816.1, "Molière": 4074.8}, {"distance_Å": 0.4, "r²SCAN": 2668.2, "LDA": 2656.0, "PBE0": 2666.0, "ωB97M-V": 2669.0, "Hartree–Fock": 2675.6, "MP2": 2670.4, "CCSD(T)": 2671.6, "ZBL": 2643.7, "Kr–C": 2689.6, "Molière": 2987.8}, {"distance_Å": 0.45, "r²SCAN": 1874.7, "LDA": 1864.8, "PBE0": 1873.1, "ωB97M-V": 1875.6, "Hartree–Fock": 1880.6, "MP2": 1875.5, "CCSD(T)": 1876.7, "ZBL": 1906.0, "Kr–C": 1942.7, "Molière": 2242.8}, {"distance_Å": 0.5, "r²SCAN": 1360.4, "LDA": 1351.9, "PBE0": 1359.3, "ωB97M-V": 1361.4, "Hartree–Fock": 1365.9, "MP2": 1360.6, "CCSD(T)": 1361.9, "ZBL": 1404.6, "Kr–C": 1431.9, "Molière": 1713.2}, {"distance_Å": 0.6, "r²SCAN": 781.9, "LDA": 775.2, "PBE0": 781.3, "ωB97M-V": 783.1, "Hartree–Fock": 788.0, "MP2": 781.8, "CCSD(T)": 783.3, "ZBL": 803.2, "Kr–C": 817.1, "Molière": 1037.0}, {"distance_Å": 0.7, "r²SCAN": 485.5, "LDA": 480.0, "PBE0": 485.4, "ωB97M-V": 487.0, "Hartree–Fock": 492.5, "MP2": 485.4, "CCSD(T)": 487.4, "ZBL": 483.9, "Kr–C": 490.8, "Molière": 649.2}, {"distance_Å": 0.8, "r²SCAN": 310.1, "LDA": 304.9, "PBE0": 309.9, "ωB97M-V": 311.4, "Hartree–Fock": 317.8, "MP2": 309.6, "CCSD(T)": 311.8, "ZBL": 303.0, "Kr–C": 306.5, "Molière": 415.7}, {"distance_Å": 0.9, "r²SCAN": 199.8, "LDA": 195.1, "PBE0": 199.7, "ωB97M-V": 201.0, "Hartree–Fock": 206.3, "MP2": 199.0, "CCSD(T)": 201.2, "ZBL": 195.5, "Kr–C": 197.1, "Molière": 270.7}, {"distance_Å": 1.0, "r²SCAN": 130.3, "LDA": 126.4, "PBE0": 130.3, "ωB97M-V": 131.5, "Hartree–Fock": 136.1, "MP2": 129.1, "CCSD(T)": 131.7, "ZBL": 129.2, "Kr–C": 129.7, "Molière": 178.5}, {"distance_Å": 1.1, "r²SCAN": 87.05, "LDA": 84.02, "PBE0": 87.14, "ωB97M-V": 88.44, "Hartree–Fock": 91.87, "MP2": 87.02, "CCSD(T)": 88.45, "ZBL": 87.22, "Kr–C": 86.84, "Molière": 118.9}, {"distance_Å": 1.2, "r²SCAN": 59.55, "LDA": 56.36, "PBE0": 59.51, "ωB97M-V": 60.28, "Hartree–Fock": 64.9, "MP2": 59.28, "CCSD(T)": 60.49, "ZBL": 59.94, "Kr–C": 58.95, "Molière": 79.89}, {"distance_Å": 1.3, "r²SCAN": 40.8, "LDA": 37.95, "PBE0": 40.75, "ωB97M-V": 41.4, "Hartree–Fock": 45.84, "MP2": 40.49, "CCSD(T)": 41.61, "ZBL": 41.88, "Kr–C": 40.45, "Molière": 54.05}, {"distance_Å": 1.4, "r²SCAN": 28.24, "LDA": 25.69, "PBE0": 28.13, "ωB97M-V": 28.73, "Hartree–Fock": 32.65, "MP2": 27.92, "CCSD(T)": 28.94, "ZBL": 29.7, "Kr–C": 27.99, "Molière": 36.78}, {"distance_Å": 1.5, "r²SCAN": 19.53, "LDA": 17.32, "PBE0": 19.41, "ωB97M-V": 19.93, "Hartree–Fock": 23.48, "MP2": 19.31, "CCSD(T)": 20.13, "ZBL": 21.35, "Kr–C": 19.51, "Molière": 25.16}, {"distance_Å": 1.6, "r²SCAN": 13.49, "LDA": 11.54, "PBE0": 13.39, "ωB97M-V": 13.83, "Hartree–Fock": 16.9, "MP2": 13.64, "CCSD(T)": 14.05, "ZBL": 15.55, "Kr–C": 13.67, "Molière": 17.29}, {"distance_Å": 1.8, "r²SCAN": 6.449, "LDA": 4.923, "PBE0": 6.342, "ωB97M-V": 6.643, "Hartree–Fock": 8.776, "MP2": 6.694, "CCSD(T)": 6.813, "ZBL": 8.532, "Kr–C": 6.81, "Molière": 8.254}, {"distance_Å": 2.0, "r²SCAN": 2.974, "LDA": 1.964, "PBE0": 3.024, "ωB97M-V": 3.218, "Hartree–Fock": 4.691, "MP2": 3.313, "CCSD(T)": 3.333, "ZBL": 4.868, "Kr–C": 3.44, "Molière": 3.99}, {"distance_Å": 2.2, "r²SCAN": 1.316, "LDA": 0.654, "PBE0": 1.413, "ωB97M-V": 1.635, "Hartree–Fock": 2.654, "MP2": 1.734, "CCSD(T)": 1.715, "ZBL": 2.867, "Kr–C": 1.757, "Molière": 1.949}, {"distance_Å": 2.4, "r²SCAN": 0.559, "LDA": 0.081, "PBE0": 0.665, "ωB97M-V": 0.917, "Hartree–Fock": 1.624, "MP2": 0.995, "CCSD(T)": 0.973, "ZBL": 1.731, "Kr–C": 0.905, "Molière": 0.959}, {"distance_Å": 2.6, "r²SCAN": 0.225, "LDA": -0.122, "PBE0": 0.339, "ωB97M-V": 0.577, "Hartree–Fock": 1.075, "MP2": 0.621, "CCSD(T)": 0.61, "ZBL": 1.067, "Kr–C": 0.47, "Molière": 0.476}, {"distance_Å": 2.8, "r²SCAN": 0.08, "LDA": -0.174, "PBE0": 0.201, "ωB97M-V": 0.388, "Hartree–Fock": 0.754, "MP2": 0.403, "CCSD(T)": 0.404, "ZBL": 0.668, "Kr–C": 0.245, "Molière": 0.237}, {"distance_Å": 3.0, "r²SCAN": 0.018, "LDA": -0.17, "PBE0": 0.141, "ωB97M-V": 0.259, "Hartree–Fock": 0.542, "MP2": 0.259, "CCSD(T)": 0.269, "ZBL": 0.423, "Kr–C": 0.129, "Molière": 0.119}], "closest_approach": {"about": "The turning point of a head-on collision with that energy in the centre-of-mass frame, by interpolating each method's energies.", "values": [{"energy_eV": 1, "distance_Å": {"r²SCAN": 2.265, "LDA": 2.129, "PBE0": 2.29, "ωB97M-V": 2.367, "Hartree–Fock": 2.639, "MP2": 2.398, "CCSD(T)": 2.389, "ZBL": 2.627, "Kr–C": 2.37, "Molière": 2.388}, "formulas'_errors_in_%_of_r²SCAN's_distance": {"ZBL": 16.0, "Kr–C": 4.6, "Molière": 5.4}, "of_the_methods_but_Hartree–Fock": {"spread_in_%_of_r²SCAN's_distance": 11.9, "against_ZBL": "all stop the atoms closer together"}}, {"energy_eV": 3, "distance_Å": {"r²SCAN": 1.998, "LDA": 1.91, "PBE0": 2.002, "ωB97M-V": 2.02, "Hartree–Fock": 2.155, "MP2": 2.029, "CCSD(T)": 2.031, "ZBL": 2.182, "Kr–C": 2.04, "Molière": 2.079}, "formulas'_errors_in_%_of_r²SCAN's_distance": {"ZBL": 9.2, "Kr–C": 2.1, "Molière": 4.1}, "of_the_methods_but_Hartree–Fock": {"spread_in_%_of_r²SCAN's_distance": 6.0, "against_ZBL": "all stop the atoms closer together"}}, {"energy_eV": 10, "distance_Å": {"r²SCAN": 1.681, "LDA": 1.634, "PBE0": 1.678, "ωB97M-V": 1.688, "Hartree–Fock": 1.759, "MP2": 1.687, "CCSD(T)": 1.694, "ZBL": 1.746, "Kr–C": 1.689, "Molière": 1.748}, "formulas'_errors_in_%_of_r²SCAN's_distance": {"ZBL": 3.8, "Kr–C": 0.5, "Molière": 3.9}, "of_the_methods_but_Hartree–Fock": {"spread_in_%_of_r²SCAN's_distance": 3.5, "against_ZBL": "all stop the atoms closer together"}}, {"energy_eV": 30, "distance_Å": {"r²SCAN": 1.384, "LDA": 1.36, "PBE0": 1.383, "ωB97M-V": 1.388, "Hartree–Fock": 1.425, "MP2": 1.381, "CCSD(T)": 1.39, "ZBL": 1.397, "Kr–C": 1.381, "Molière": 1.454}, "formulas'_errors_in_%_of_r²SCAN's_distance": {"ZBL": 1.0, "Kr–C": -0.2, "Molière": 5.1}, "of_the_methods_but_Hartree–Fock": {"spread_in_%_of_r²SCAN's_distance": 2.2, "against_ZBL": "all stop the atoms closer together"}}, {"energy_eV": 100, "distance_Å": {"r²SCAN": 1.065, "LDA": 1.057, "PBE0": 1.065, "ωB97M-V": 1.069, "Hartree–Fock": 1.077, "MP2": 1.064, "CCSD(T)": 1.069, "ZBL": 1.065, "Kr–C": 1.064, "Molière": 1.143}, "formulas'_errors_in_%_of_r²SCAN's_distance": {"ZBL": 0.0, "Kr–C": 0.0, "Molière": 7.4}, "of_the_methods_but_Hartree–Fock": {"spread_in_%_of_r²SCAN's_distance": 1.1, "against_ZBL": "they disagree on the sign"}}, {"energy_eV": 300, "distance_Å": {"r²SCAN": 0.807, "LDA": 0.804, "PBE0": 0.807, "ωB97M-V": 0.808, "Hartree–Fock": 0.813, "MP2": 0.807, "CCSD(T)": 0.809, "ZBL": 0.802, "Kr–C": 0.805, "Molière": 0.876}, "formulas'_errors_in_%_of_r²SCAN's_distance": {"ZBL": -0.7, "Kr–C": -0.3, "Molière": 8.5}, "of_the_methods_but_Hartree–Fock": {"spread_in_%_of_r²SCAN's_distance": 0.6, "against_ZBL": "all stop the atoms farther apart"}}, {"energy_eV": 1000, "distance_Å": {"r²SCAN": 0.553, "LDA": 0.552, "PBE0": 0.553, "ωB97M-V": 0.554, "Hartree–Fock": 0.554, "MP2": 0.553, "CCSD(T)": 0.554, "ZBL": 0.559, "Kr–C": 0.563, "Molière": 0.608}, "formulas'_errors_in_%_of_r²SCAN's_distance": {"ZBL": 1.1, "Kr–C": 1.7, "Molière": 9.8}, "of_the_methods_but_Hartree–Fock": {"spread_in_%_of_r²SCAN's_distance": 0.3, "against_ZBL": "all stop the atoms closer together"}}, {"energy_eV": 3000, "distance_Å": {"r²SCAN": 0.384, "LDA": 0.3834, "PBE0": 0.3838, "ωB97M-V": 0.384, "Hartree–Fock": 0.3843, "ZBL": 0.3817, "Kr–C": 0.384, "Molière": 0.3993}, "formulas'_errors_in_%_of_r²SCAN's_distance": {"ZBL": -0.6, "Kr–C": 0.0, "Molière": 4.0}, "of_the_methods_but_Hartree–Fock": {"spread_in_%_of_r²SCAN's_distance": 0.2, "against_ZBL": "all stop the atoms farther apart"}}]}, "momentum_transfer_cross_section": {"about": "The classical scattering integral of 1 − cos θ over the impact area, at that energy in the centre-of-mass frame, by our own quadrature. A calculated curve counts only where it's positive, so the pair's attraction is left out. The nuclear stopping is the energy that the moving atom loses to one at rest, integrated over the impact area, and so is that area times half its loss in a head-on collision. It's for the elements' mean masses, and leaves out electronic stopping.", "values": [{"energy_eV": 100, "area_Å²": {"r²SCAN": 4.22, "LDA": 4.14, "PBE0": 4.21, "ωB97M-V": 4.24, "MP2": 4.2, "CCSD(T)": 4.24, "ZBL": 4.21, "Kr–C": 4.19, "Molière": 4.77}, "formulas'_errors_in_%_of_r²SCAN's_area": {"ZBL": -0.2, "Kr–C": -0.6, "Molière": 13.1}, "nuclear_stopping": {"Ti on Kr": {"energy_in_the_laboratory_eV": 157, "eV_Å²": {"r²SCAN": 307.0, "ZBL": 306.0}}, "Kr on Ti": {"energy_in_the_laboratory_eV": 275, "eV_Å²": {"r²SCAN": 537.0, "ZBL": 535.0}}}}, {"energy_eV": 300, "area_Å²": {"r²SCAN": 2.49, "LDA": 2.47, "PBE0": 2.49, "ωB97M-V": 2.5, "MP2": 2.49, "CCSD(T)": 2.5, "ZBL": 2.46, "Kr–C": 2.48, "Molière": 2.91}, "formulas'_errors_in_%_of_r²SCAN's_area": {"ZBL": -1.3, "Kr–C": -0.6, "Molière": 16.8}, "nuclear_stopping": {"Ti on Kr": {"energy_in_the_laboratory_eV": 471, "eV_Å²": {"r²SCAN": 544.0, "ZBL": 537.0}}, "Kr on Ti": {"energy_in_the_laboratory_eV": 825, "eV_Å²": {"r²SCAN": 952.0, "ZBL": 940.0}}}}, {"energy_eV": 1000, "area_Å²": {"r²SCAN": 1.24, "LDA": 1.24, "PBE0": 1.24, "ωB97M-V": 1.25, "MP2": 1.24, "CCSD(T)": 1.25, "ZBL": 1.25, "Kr–C": 1.26, "Molière": 1.49}, "formulas'_errors_in_%_of_r²SCAN's_area": {"ZBL": 0.5, "Kr–C": 1.5, "Molière": 20.1}, "nuclear_stopping": {"Ti on Kr": {"energy_in_the_laboratory_eV": 1571, "eV_Å²": {"r²SCAN": 905.0, "ZBL": 909.0}}, "Kr on Ti": {"energy_in_the_laboratory_eV": 2751, "eV_Å²": {"r²SCAN": 1580.0, "ZBL": 1590.0}}}}, {"energy_eV": 3000, "area_Å²": {"r²SCAN": 0.606, "LDA": 0.604, "PBE0": 0.605, "ωB97M-V": 0.606, "ZBL": 0.611, "Kr–C": 0.619, "Molière": 0.699}, "formulas'_errors_in_%_of_r²SCAN's_area": {"ZBL": 0.9, "Kr–C": 2.2, "Molière": 15.4}, "nuclear_stopping": {"Ti on Kr": {"energy_in_the_laboratory_eV": 4714, "eV_Å²": {"r²SCAN": 1320.0, "ZBL": 1330.0}}, "Kr on Ti": {"energy_in_the_laboratory_eV": 8252, "eV_Å²": {"r²SCAN": 2310.0, "ZBL": 2330.0}}}}]}, "electronic_states": {"about": "In r²SCAN. The screening is the energy as a share of the bare nuclei's repulsion. The spin is the excess of electrons with one spin over those with the other, or 2S. Where S² is well over S(S + 1), the determinant mixes several spin states, and its spin needn't be the true ground state's. Other methods' spins are given where their lowest configuration's differs. A dipole is positive if the second atom's end is. The next configuration's energy is over the lowest's, and is given only where one that was run lies within 1 eV. It has to differ in its numbers of σ, π, δ or φ electrons, or of doubly filled orbitals.", "values": [{"distance_Å": 0.25, "screening": 0.186, "electrons": "24 σ, 24 π, 10 δ", "spin": 2, "S²": 2.01, "highest_filled_level_eV": -1.91, "dipole_D": 1.42, "starts_tried": 18}, {"distance_Å": 0.3, "screening": 0.146, "electrons": "25 σ, 24 π, 9 δ", "spin": 2, "S²": 2.01, "highest_filled_level_eV": -2.82, "dipole_D": 1.39, "next_configuration_eV": 0.59, "starts_tried": 19}, {"distance_Å": 0.35, "screening": 0.118, "electrons": "25 σ, 25 π, 8 δ", "spin": 2, "S²": 2.01, "highest_filled_level_eV": -3.18, "dipole_D": 2.47, "spin_in_other_methods": {"LDA": 0, "ωB97M-V": 0}, "next_configuration_eV": 0.29, "starts_tried": 17}, {"distance_Å": 0.4, "screening": 0.0936, "electrons": "26 σ, 24 π, 8 δ", "spin": 0, "S²": 0.0, "highest_filled_level_eV": -3.88, "dipole_D": 0.92, "starts_tried": 10}, {"distance_Å": 0.45, "screening": 0.074, "electrons": "26 σ, 24 π, 8 δ", "spin": 0, "S²": 0.0, "highest_filled_level_eV": -3.82, "dipole_D": 1.28, "starts_tried": 8}, {"distance_Å": 0.5, "screening": 0.0596, "electrons": "26 σ, 24 π, 8 δ", "spin": 0, "S²": 0.0, "highest_filled_level_eV": -3.74, "dipole_D": 1.76, "starts_tried": 9}, {"distance_Å": 0.6, "screening": 0.0411, "electrons": "26 σ, 24 π, 8 δ", "spin": 0, "S²": 0.0, "highest_filled_level_eV": -3.58, "dipole_D": 2.74, "starts_tried": 9}, {"distance_Å": 0.7, "screening": 0.0298, "electrons": "25 σ, 25 π, 8 δ", "spin": 2, "S²": 2.0, "highest_filled_level_eV": -3.48, "dipole_D": 2.16, "next_configuration_eV": 0.5, "starts_tried": 13}, {"distance_Å": 0.8, "screening": 0.0218, "electrons": "24 σ, 26 π, 8 δ", "spin": 2, "S²": 2.01, "highest_filled_level_eV": -3.47, "dipole_D": 0.44, "next_configuration_eV": 0.32, "starts_tried": 18}, {"distance_Å": 0.9, "screening": 0.0158, "electrons": "25 σ, 25 π, 8 δ", "spin": 2, "S²": 2.01, "highest_filled_level_eV": -3.9, "dipole_D": 0.99, "spin_in_other_methods": {"Hartree–Fock": 4}, "next_configuration_eV": 0.15, "starts_tried": 22}, {"distance_Å": 1.0, "screening": 0.0114, "electrons": "25 σ, 26 π, 7 δ", "spin": 4, "S²": 6.01, "highest_filled_level_eV": -3.71, "dipole_D": 0.52, "spin_in_other_methods": {"LDA": 0, "Hartree–Fock": 6, "MP2": 0}, "next_configuration_eV": 0.29, "starts_tried": 24}, {"distance_Å": 1.1, "screening": 0.0084, "electrons": "26 σ, 26 π, 6 δ", "spin": 6, "S²": 12.01, "highest_filled_level_eV": -4.03, "dipole_D": 0.48, "spin_in_other_methods": {"LDA": 4, "ωB97M-V": 4}, "next_configuration_eV": 0.4, "starts_tried": 25}, {"distance_Å": 1.2, "screening": 0.00627, "electrons": "28 σ, 24 π, 6 δ", "spin": 0, "S²": 1.0, "highest_filled_level_eV": -3.66, "dipole_D": -0.16, "spin_in_other_methods": {"LDA": 2, "PBE0": 2, "ωB97M-V": 2, "Hartree–Fock": 6, "MP2": 2, "CCSD(T)": 2}, "next_configuration_eV": 0.49, "starts_tried": 22}, {"distance_Å": 1.3, "screening": 0.00465, "electrons": "28 σ, 24 π, 6 δ", "spin": 0, "S²": 1.0, "highest_filled_level_eV": -3.0, "dipole_D": -0.4, "spin_in_other_methods": {"LDA": 2, "PBE0": 2, "ωB97M-V": 2, "Hartree–Fock": 2, "MP2": 2, "CCSD(T)": 2}, "next_configuration_eV": 0.25, "starts_tried": 19}, {"distance_Å": 1.4, "screening": 0.00347, "electrons": "28 σ, 24 π, 6 δ", "spin": 0, "S²": 1.0, "highest_filled_level_eV": -2.69, "dipole_D": -0.28, "spin_in_other_methods": {"LDA": 2, "PBE0": 2, "ωB97M-V": 2, "Hartree–Fock": 2, "MP2": 2, "CCSD(T)": 2}, "next_configuration_eV": 0.03, "starts_tried": 22}, {"distance_Å": 1.5, "screening": 0.00257, "electrons": "28 σ, 25 π, 5 δ", "spin": 2, "S²": 2.11, "highest_filled_level_eV": -3.06, "dipole_D": 0.16, "next_configuration_eV": 0.12, "starts_tried": 21}, {"distance_Å": 1.6, "screening": 0.00189, "electrons": "28 σ, 25 π, 5 δ", "spin": 2, "S²": 2.11, "highest_filled_level_eV": -3.1, "dipole_D": 0.5, "next_configuration_eV": 0.3, "starts_tried": 22}, {"distance_Å": 1.8, "screening": 0.00102, "electrons": "28 σ, 25 π, 5 δ", "spin": 2, "S²": 2.12, "highest_filled_level_eV": -3.29, "dipole_D": 1.31, "next_configuration_eV": 0.04, "starts_tried": 25}, {"distance_Å": 2.0, "screening": 0.000522, "electrons": "27 σ, 26 π, 5 δ", "spin": 4, "S²": 6.0, "highest_filled_level_eV": -2.53, "dipole_D": 1.97, "spin_in_other_methods": {"LDA": 2, "PBE0": 2, "ωB97M-V": 2, "Hartree–Fock": 2, "MP2": 2, "CCSD(T)": 2}, "next_configuration_eV": 0.18, "starts_tried": 20}, {"distance_Å": 2.2, "screening": 0.000254, "electrons": "27 σ, 26 π, 5 δ", "spin": 4, "S²": 6.0, "highest_filled_level_eV": -2.52, "dipole_D": 2.26, "spin_in_other_methods": {"ωB97M-V": 2, "Hartree–Fock": 2, "MP2": 2, "CCSD(T)": 2}, "next_configuration_eV": 0.21, "starts_tried": 20}, {"distance_Å": 2.4, "screening": 0.000118, "electrons": "27 σ, 26 π, 5 δ", "spin": 4, "S²": 6.0, "highest_filled_level_eV": -2.56, "dipole_D": 2.25, "spin_in_other_methods": {"ωB97M-V": 2, "Hartree–Fock": 2, "MP2": 2, "CCSD(T)": 2}, "next_configuration_eV": 0.19, "starts_tried": 20}, {"distance_Å": 2.6, "screening": 5.13e-05, "electrons": "27 σ, 26 π, 5 δ", "spin": 4, "S²": 6.0, "highest_filled_level_eV": -2.6, "dipole_D": 2.05, "spin_in_other_methods": {"ωB97M-V": 2, "Hartree–Fock": 2, "MP2": 2, "CCSD(T)": 2}, "next_configuration_eV": 0.15, "starts_tried": 20}, {"distance_Å": 2.8, "screening": 1.97e-05, "electrons": "27 σ, 26 π, 5 δ", "spin": 4, "S²": 6.0, "highest_filled_level_eV": -2.65, "dipole_D": 1.73, "spin_in_other_methods": {"ωB97M-V": 2, "Hartree–Fock": 2, "MP2": 2, "CCSD(T)": 2}, "next_configuration_eV": 0.12, "starts_tried": 20}, {"distance_Å": 3.0, "screening": 4.68e-06, "electrons": "27 σ, 26 π, 5 δ", "spin": 4, "S²": 6.0, "highest_filled_level_eV": -2.69, "dipole_D": 1.37, "spin_in_other_methods": {"ωB97M-V": 2, "Hartree–Fock": 2, "MP2": 2, "CCSD(T)": 2}, "next_configuration_eV": 0.09, "starts_tried": 20}]}, "convergence_with_the_basis": [{"distance_Å": 0.4, "r²SCAN_eV": {"double_zeta": 2690.6, "triple_zeta": 2668.2, "quadruple_zeta": 2666.9}, "triple_over_quadruple_in_%": 0.0}, {"distance_Å": 0.8, "r²SCAN_eV": {"double_zeta": 313.5, "triple_zeta": 310.1, "quadruple_zeta": 309.2}, "triple_over_quadruple_in_%": 0.3}, {"distance_Å": 1.4, "r²SCAN_eV": {"double_zeta": 28.41, "triple_zeta": 28.24, "quadruple_zeta": 28.16}, "triple_over_quadruple_in_%": 0.3}, {"distance_Å": 2.0, "r²SCAN_eV": {"double_zeta": 2.937, "triple_zeta": 2.974, "quadruple_zeta": 2.963}, "triple_over_quadruple_in_%": 0.4}], "against_VASP": {"about": "How close VASP's PAW files can come. These are other runs than those above: r²SCAN without spin and with Fermi smearing of 0.3 eV, for the pair and its atoms, so that both codes treat spin and occupations alike. The values are free energies. VASP had its PBE-made files, a cubic box of 11 Å and the stated cutoff. Its error is against PySCF with all electrons, and includes those of its frozen cores, its overlapping spheres, its cutoff and its box, and that of PySCF's basis. The box's reached 3.5% in tests with Cs, at 3 eV. VASP's error is given as a percentage only where the all-electron repulsion is over 3 eV. A null is a run that didn't converge or finish, as VASP's may not where its spheres overlap far.", "values": [{"distance_Å": 0.9, "all_electrons_eV": 198.6, "VASP_eV": {"Ti and Kr at 400 eV": 126.0, "Ti_pv and Kr at 400 eV": 169.7, "Ti_sv_GW and Kr_GW at 900 eV": 172.9}, "error_in_%": {"Ti and Kr at 400 eV": -36.5, "Ti_pv and Kr at 400 eV": -14.5, "Ti_sv_GW and Kr_GW at 900 eV": -13.0}}, {"distance_Å": 1.0, "all_electrons_eV": 129.4, "VASP_eV": {"Ti and Kr at 400 eV": 100.9, "Ti_pv and Kr at 400 eV": 121.2, "Ti_sv_GW and Kr_GW at 900 eV": 115.0}, "error_in_%": {"Ti and Kr at 400 eV": -22.0, "Ti_pv and Kr at 400 eV": -6.3, "Ti_sv_GW and Kr_GW at 900 eV": -11.1}}, {"distance_Å": 1.1, "all_electrons_eV": 87.05, "VASP_eV": {"Ti and Kr at 400 eV": 80.76, "Ti_pv and Kr at 400 eV": 87.68, "Ti_sv_GW and Kr_GW at 900 eV": 79.52}, "error_in_%": {"Ti and Kr at 400 eV": -7.2, "Ti_pv and Kr at 400 eV": 0.7, "Ti_sv_GW and Kr_GW at 900 eV": -8.6}}, {"distance_Å": 1.2, "all_electrons_eV": 58.76, "VASP_eV": {"Ti and Kr at 400 eV": 61.72, "Ti_pv and Kr at 400 eV": 62.25, "Ti_sv_GW and Kr_GW at 900 eV": 55.22}, "error_in_%": {"Ti and Kr at 400 eV": 5.0, "Ti_pv and Kr at 400 eV": 5.9, "Ti_sv_GW and Kr_GW at 900 eV": -6.0}}, {"distance_Å": 1.3, "all_electrons_eV": 39.85, "VASP_eV": {"Ti and Kr at 400 eV": 45.33, "Ti_pv and Kr at 400 eV": 43.32, "Ti_sv_GW and Kr_GW at 900 eV": 38.46}, "error_in_%": {"Ti and Kr at 400 eV": 13.7, "Ti_pv and Kr at 400 eV": 8.7, "Ti_sv_GW and Kr_GW at 900 eV": -3.5}}, {"distance_Å": 1.4, "all_electrons_eV": 27.17, "VASP_eV": {"Ti and Kr at 400 eV": 32.14, "Ti_pv and Kr at 400 eV": 29.65, "Ti_sv_GW and Kr_GW at 900 eV": 26.82}, "error_in_%": {"Ti and Kr at 400 eV": 18.3, "Ti_pv and Kr at 400 eV": 9.1, "Ti_sv_GW and Kr_GW at 900 eV": -1.3}}, {"distance_Å": 1.5, "all_electrons_eV": 18.52, "VASP_eV": {"Ti and Kr at 400 eV": 22.1, "Ti_pv and Kr at 400 eV": 20.03, "Ti_sv_GW and Kr_GW at 900 eV": 18.55}, "error_in_%": {"Ti and Kr at 400 eV": 19.3, "Ti_pv and Kr at 400 eV": 8.1, "Ti_sv_GW and Kr_GW at 900 eV": 0.2}}, {"distance_Å": 1.6, "all_electrons_eV": 12.58, "VASP_eV": {"Ti and Kr at 400 eV": 14.85, "Ti_pv and Kr at 400 eV": 13.43, "Ti_sv_GW and Kr_GW at 900 eV": 12.68}, "error_in_%": {"Ti and Kr at 400 eV": 18.1, "Ti_pv and Kr at 400 eV": 6.8, "Ti_sv_GW and Kr_GW at 900 eV": 0.8}}, {"distance_Å": 1.8, "all_electrons_eV": 5.69, "VASP_eV": {"Ti and Kr at 400 eV": 6.417, "Ti_pv and Kr at 400 eV": 5.976, "Ti_sv_GW and Kr_GW at 900 eV": 5.722}, "error_in_%": {"Ti and Kr at 400 eV": 12.8, "Ti_pv and Kr at 400 eV": 5.0, "Ti_sv_GW and Kr_GW at 900 eV": 0.6}}, {"distance_Å": 2.0, "all_electrons_eV": 2.515, "VASP_eV": {"Ti and Kr at 400 eV": 2.687, "Ti_pv and Kr at 400 eV": 2.619, "Ti_sv_GW and Kr_GW at 900 eV": 2.509}}, {"distance_Å": 2.2, "all_electrons_eV": 1.108, "VASP_eV": {"Ti and Kr at 400 eV": 1.113, "Ti_pv and Kr at 400 eV": 1.145, "Ti_sv_GW and Kr_GW at 900 eV": 1.096}}]}, "run_times": ["a free atom's levels in PySCF, in r²SCAN and then Hartree–Fock, to choose its frozen core, 2 runs (1 atoms): 3 to 5 s each on 16 vCPUs (AMD EPYC, Intel Xeon).", "all-electron runs of a free atom in PySCF: a search of its configurations in r²SCAN, and then LDA, PBE0, ωB97M-V, Hartree–Fock, MP2 and CCSD(T), 2 runs (1 atoms): 10 to 135 s each on 16 vCPUs (AMD EPYC).", "all-electron runs of the pair at each distance in PySCF: a search of its configurations in r²SCAN, and then LDA, PBE0, ωB97M-V, Hartree–Fock, MP2 and CCSD(T) (2 atoms): 3,834 s on 32 vCPUs (AMD EPYC).", "a search of the pair's configurations, in all-electron Hartree–Fock in PySCF (2 atoms): 1,527 s on 16 vCPUs (AMD EPYC).", "all-electron runs of a free atom in PySCF, from each high-spin filling of its s and d orbitals: r²SCAN, LDA, PBE0, ωB97M-V, Hartree–Fock, MP2 and CCSD(T) (1 atoms): 83 s on 16 vCPUs (Intel Xeon).", "all-electron r²SCAN single points without spin in PySCF, of the pair and its atoms (2 atoms): 83 s on 16 vCPUs (AMD EPYC)."]}